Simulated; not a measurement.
{"formula": "C8H7N3O2", "space_group": "P-1", "property": "refractive index and optical absorption", "method": {"name": "r²SCAN+rVV10 by independent particles, moved to HSE06's gap, without excitons, local fields, phonons or spin–orbit coupling", "program": "dft", "known_error": "In our tests on three crystals of molecules or rare-gas atoms the refractive index was 6 to 9% too high, partly because their relaxed cells are denser than the measured ones."}, "notes": ["Local fields, which are strong in a molecule or a molecular ion, would lower the index most along its bonds, and can halve the birefringence, though they hardly changed a carbonate's.", "The onsets rest on HSE06's gap, which is too narrow in such crystals, and leave out excitons, which lower a real edge and so take back much of that error, or reverse it. In our two tests, that gap lay 0.3 and 0.4 eV above the measured edge of absorption.", "Coordinates of k are in the reciprocal axes of the conventional cell.", "The remaining notes are on the crystal's structure and ground state.", "In a crystal of molecules, the gap in r²SCAN+rVV10 was typically 35 to 45% narrower than by G₀W₀ in our tests."], "values": {"refractive_index_at_long_wavelengths": 1.81, "electronic_permittivity": 3.26, "refractive_index_at_589_nm": 1.88, "refractive_index_at_589_nm_by_polarisation": {"at 33° from b": 1.5, "at 36° from a": 1.87, "at 40° from c": 2.19}, "birefringence_at_long_wavelengths": 0.58, "birefringence_at_589_nm": 0.696, "abbe_number": 14, "onset_of_direct_absorption_at_1_per_μm_eV": 3.79, "onset_above_band_gap_eV": 0.06, "onset_of_direct_absorption_at_10_per_μm_eV": 3.79, "direct_absorption_at_589_nm_per_μm": 0, "efficiency_of_an_ideal_solar_cell_0.5_μm_thick_by_direct_absorption_percent": 0.3}, "structure": {"cell": {"a": 5.412, "b": 7.554, "c": 9.686, "alpha": 73.81, "beta": 87.14, "gamma": 78}, "sites": [["C", "2i", 0.0182, 0.2787, 0.4625], ["C", "2i", 0.0188, 0.8423, 0.397], ["C", "2i", 0.0875, 0.4901, 0.7331], ["C", "2i", 0.0658, 0.0787, 0.1323], ["C", "2i", 0.1756, 0.0084, 0.6695], ["C", "2i", 0.2476, 0.8154, 0.3251], ["C", "2i", 0.2702, 0.9361, 0.1901], ["C", "2i", 0.3193, 0.4534, 0.1406], ["H", "2i", 0.0782, 0.1747, 0.0266], ["H", "2i", 0.2219, 0.4593, 0.043], ["H", "2i", 0.3547, 0.9816, 0.6154], ["H", "2i", 0.4038, 0.7029, 0.3735], ["H", "2i", 0.3776, 0.5864, 0.1291], ["H", "2i", 0.445, 0.919, 0.1315], ["H", "2i", 0.4846, 0.3388, 0.1594], ["O", "2i", 0.1764, 0.5787, 0.6005], ["O", "2i", 0.2099, 0.3565, 0.8196], ["N", "2i", 0.1534, 0.8925, 0.7986], ["N", "2i", 0.1527, 0.4157, 0.262], ["N", "2i", 0.2188, 0.2712, 0.384]], "relaxed_in": "r²SCAN+rVV10", "starting_structure": "a measured one from the Crystallography Open Database"}, "ground_state": {"method": "r²SCAN+rVV10", "program": "dft", "energy_above_hull_meV_per_atom": 267, "magnetic_order": "none"}, "notes_on_the_results": {"notes": ["Every transition is moved up by 0.81 eV, which makes the least direct gap 3.79 eV, as in HSE06. The band gap in HSE06 is 3.74 eV, and without phonons nothing is absorbed between the two.", "The transition across r²SCAN+rVV10's least direct gap, at the zone-boundary point k = (0.5, 0, −0.5), is allowed: its Kane energy 2|p|²/m is 1.44 eV, as a mean over polarisations.", "Some polarisation reaches 1 per μm at 3.79 eV, and at 4.13 eV all of them do, a spread of 0.34 eV. The first polarisation lies at 40° from c and the last at 17° from a, 89° apart.", "Up to 11 eV, the mean ε₂, smoothed by 0.1 eV, has 6 peaks, of which the lowest in energy and the most prominent are 4.4 at 4.2 eV, 4.0 at 6.2 eV, 3.3 at 7.0 eV and 2.0 at 9.6 eV.", "The remaining notes are on the crystal's structure and ground state.", "Its volume ends 8% smaller than in the measured structure from which it began. The calculation leaves out thermal and zero-point expansion."]}, "run_times": {"this_property": ["HSE06 single point with band energies (40 atoms, 30 k-points, bands at 9 k-points): 41 s on 16 vCPUs (AMD EPYC).", "r²SCAN+rVV10 single point with independent-particle optics (40 atoms, 60 k-points, 159 bands, k·p interpolation between the k-points): 34 s on 16 vCPUs (Intel Xeon).", "r²SCAN+rVV10 single point with independent-particle optics (40 atoms, 60 k-points, 1 k-point for the optics, 56 empty bands): 18 s on 16 vCPUs (AMD EPYC).", "Together these used 25 vCPU-minutes."]}}